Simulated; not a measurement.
{"formula": "Rh2ZrGa", "space_group": "Fm-3m", "property": "magnetic ground state among collinear orders", "method": {"name": "r²SCAN", "program": "dft", "known_error": "On metals with no moment on V to Ni or in an f shell in our tests, it told rightly whether a magnet has a net moment or is an antiferromagnet in 4 of 7, gave moments to 7 of 18 that have no magnetic order, and made weak magnets' moments several times too large. Its competing phases and elements may have used any of our builds. Put on one zero, their energies agreed within 0.13 meV per atom in nine of ten, but about one magnetic run in fifty ended in another state."}, "notes": ["The moments are spins alone, and a site's is that within a sphere whose radius is about 0.4 of its atom's shortest bond.", "The polarisation is averaged over about 0.1 eV."], "caution": "Some of these results are doubtful; see the notes after them.", "structure": {"cell": {"a": 6.291}, "sites": [["Rh", "8c", 0.25, 0.25, 0.25], ["Zr", "4a", 0, 0, 0], ["Ga", "4b", 0.5, 0.5, 0.5]], "relaxed_in": "r²SCAN", "starting_structure": "a calculated one from the Materials Project"}, "values": {"magnetic_order": "ferromagnetic", "kind_of_order_is_decided_in_this_method": false, "net_moment_μB_per_formula_unit": 0.3, "magnetisation_T": 0.056, "site_moments_μB": {"Rh": 0.14}, "spin_polarisation_at_fermi_level_percent": 23, "list_of_orders": [{"order": "parallel spins", "energy_meV_per_magnetic_atom": 0}, {"order": "no moments", "energy_meV_per_magnetic_atom": 0.2}]}, "ground_state": {"method": "r²SCAN", "program": "dft", "energy_above_hull_meV_per_atom": 40}, "notes_on_the_results": {"notes": ["By their coarse meshes of k-points, the list's energies can be several meV off.", "The crystal lies 40 meV per atom above another structure of this formula, one from OQMD in space group I4/mmm.", "The magnetic order is undecided, since the lowest states are too close to rank with confidence. One of them has no moments, and the values are for another. DFT often gives a metal weak moments that the real one lacks, so this one's may not be real.", "This is the lowest state found from seven collinear starts. The list's distances and energies, per Rh, are from rougher runs with fewer k-points, on the structure relaxed from parallel spins. With the two compared states relaxed and with the full k-points, the best other state lies 0.9 meV per Rh higher."]}}